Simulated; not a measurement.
{"formula": "Ce3Cr2N6", "space_group": "I4/mmm", "property": "relaxed structure and formation energy", "method": {"name": "r²SCAN", "program": "dft", "known_error": "On magnetic metals in our tests, it missed measured formation enthalpies by 0.08 eV per atom and volumes by 2% on average. Its competing phases and elements may have used any of our builds. Put on one zero, their energies agreed within 0.13 meV per atom in nine of ten, but about one magnetic run in fifty ended in another state."}, "notes": ["A learned potential took the relaxation's first steps, and DFT finished it. No distortion of lower symmetry was looked for, except any that an order of spins or orbitals brings, so the crystal may be unstable against one.", "The hull is built from a list of measured and predicted phases of these elements, in the same method. Most of those were relaxed by a learned potential and then loosely by DFT, which in a few left the potential's cell as it was.", "In our tests the cohesive energies of 22 transition metals missed by 0.4 eV per atom on average, and a compound carries its elements' errors in proportion.", "The states at the Fermi level are averaged over about 0.1 eV.", "A label such as Ce1 counts that element's sites, in the structure's order.", "The formation energy is relative to fcc Ce, antiferromagnetic bcc Cr and N₂ molecules.", "Our list of phases has no other structure of this formula, so none was compared.", "r²SCAN leaves the 4f electron of trivalent Ce at the Fermi level, which can make an insulator a metal. A partly filled 4f shell has several states in r²SCAN, and a calculation can end in one that is up to 0.1 eV per atom above the lowest.", "r²SCAN can give a metal moments that are too large, or that the real one lacks, and can choose the wrong order."], "caution": "Some of these results are doubtful; see the notes after them.", "structure": {"cell": {"a": 3.822, "c": 18.863}, "sites": [["Ce", "2a", 0, 0, 0], ["Ce", "4e", 0, 0, 0.1794], ["Cr", "4e", 0, 0, 0.4006], ["N", "4e", 0, 0, 0.2994], ["N", "8g", 0, 0.5, 0.0849]], "relaxed_in": "r²SCAN", "before_relaxation": {"source": "a calculated one, made by putting other elements into a structure from the Materials Project or the Crystallography Open Database and relaxing it with the learned potential PET-OMat", "space_group": "I4/mmm", "cell": {"a": 3.792, "c": 19.114}, "sites": [["Ce", "2a", 0, 0, 0], ["Ce", "4e", 0, 0, 0.1799], ["Cr", "4e", 0, 0, 0.4008], ["N", "4e", 0, 0, 0.3017], ["N", "8g", 0, 0.5, 0.0857]]}}, "values": {"formation_energy_eV_per_atom": -1.343, "energy_above_hull_meV_per_atom": 0, "cohesive_energy_eV_per_atom": 5.67, "band_gap_eV": 0.0, "states_at_fermi_level_per_eV_per_atom": 0.63, "unenhanced_sommerfeld_coefficient_mJ_per_K2_per_mol_of_atoms": 1.47, "density_g_per_cm3": 7.33, "volume_Å3_per_atom": 12.52, "magnetic_order": "antiferromagnetic", "kind_of_order_is_decided_in_this_method": true, "net_moment_μB_per_formula_unit": 0.0, "dimensions_of_bonding": 3, "is_polar": false, "nearest_neighbours_Å": {"Cr–N": 1.91, "Ce–N": 2.26}, "neighbours": {"Ce1": "8 N at 2.49 Å, 8 Cr at 3.29 Å and 6 Ce (2 at 3.38 and 4 at 3.82 Å) [CeN₈ cube]", "Ce2": "9 N (1 at 2.26, 4 at 2.61 and 4 at 2.73 Å), 4 Cr at 3.10 Å and 9 Ce (1 at 3.38, 4 at 3.79 and 4 at 3.82 Å)", "Cr": "5 N (1 at 1.91 and 4 at 1.93 Å) and 8 Ce (4 at 3.10 and 4 at 3.29 Å)", "N1": "1 Cr at 1.91 Å and 5 Ce (1 at 2.26 and 4 at 2.73 Å)", "N2": "2 Cr at 1.93 Å (164° apart) and 4 Ce (2 at 2.49 and 2 at 2.61 Å)"}, "shortest_distances_of_other_pairs_Å": {"Cr–Cr": 3.75}, "lowest_mixture_of_other_formulas": [{"formula": "Ce3CrN6", "space_group": "Cmc2_1", "share_of_atoms": 0.455, "formation_energy_eV_per_atom": -1.348, "structure_is_from": "Alexandria"}, {"formula": "Ce2CrN3", "space_group": "Immm", "share_of_atoms": 0.409, "formation_energy_eV_per_atom": -1.48, "structure_is_from": "the Materials Project"}, {"formula": "CrN", "space_group": "Fm-3m", "share_of_atoms": 0.136, "formation_energy_eV_per_atom": -0.862, "structure_is_from": "the Materials Project"}], "energy_above_that_mixture_meV_per_atom": -7}, "notes_on_the_results": {"notes": ["Through its 8 N, Ce1 shares faces with 2 Ce, edges with 4 Ce and 8 Cr, and corners with 8 Ce. Through its 9 N, Ce2 shares faces with 5 Ce and 4 Cr, edges with 4 Ce, and corners with 8 Ce and 1 Cr. Through its 5 N, Cr shares faces with 4 Ce, edges with 4 Ce, and corners with 1 Ce and 4 Cr (Cr–N–Cr 164°).", "The relaxed crystal is itself among the listed phases, one built by analogy with a form of La₃Cr₂N₆.", "In its magnetic order, a distortion strains the crystal by up to 1.0% and shifts atoms by up to 0.04 Å, which is averaged out in the structure that is given."]}, "run_times": {"relaxation_and_ground_state": ["r²SCAN single point, 20 runs (11 atoms): from 12 s (72 k-points, spin-polarised) to 58 s (800 k-points, spin-polarised) on 4 vCPUs, summing to 7.6 min.", "r²SCAN single point, 20 runs (22 atoms, spin-polarised): from 4 s (128 k-points, light settings) to 67 s (400 k-points) on 16 vCPUs, summing to 6.4 min.", "r²SCAN relaxation (11 atoms, 288 k-points, spin-polarised, 7 steps): 30 s on 4 vCPUs (AMD EPYC 9R45).", "r²SCAN relaxation, 2 runs (22 atoms, spin-polarised): 98 s (150 k-points, 8 steps) and 1.9 min (128 k-points, 10 steps) on 16 vCPUs (Intel Xeon).", "r²SCAN single point with band energies (22 atoms, 400 k-points, bands at 254 k-points, spin-polarised): 1.8 min on 16 vCPUs (Intel Xeon).", "Together these used 3.7 vCPU-hours."]}}